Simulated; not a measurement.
{"material": "amorphous SiO₂/largely crystalline HfO₂ with an oxide layer of 50% Lu and 50% Pm", "family": "dipole layers between amorphous silica and largely crystalline hafnia", "design": {"dopant": "Lu", "codopant": "Pm", "share": 50}, "added_cations_1e14_per_cm2": {"Lu": 3.63, "Pm": 3.63}, "method": "Learned potentials made this structure. NEP89 quenched the two films, and PET-MAD relaxed them, and then, with every mass set to 25 u, melted the middle of the stack at 5000 K, held it at 3200 K for 4.5 ps, cooled it to 1400 K in 9 ps and then to 100 K, and relaxed it. r²SCAN in our DFT code at 500 eV (PAW, Γ point, dipole correction) then relaxed it for up to 12 steps, towards 0.12 eV/Å. Atoms tagged 0 stayed where the potentials put them, and those tagged 2 moved as one body. The undoped stacks' and crystalline oxides' values were calculated beforehand in our DFT code, with the same PAW files. A threshold shift is the vacuum step of a blank, which is the same stack with a layer of HfO₂, less this stack's. The learned potential is poor for open 4f shells, so it melted La in place of Pm, and only the DFT relaxation tells the two apart. There Pm is trivalent, with its 4f electrons held in the core, so their levels are left out of the gap.", "check_against_measurements": "This method missed its check: for six elements, differences between mean shifts were 0.32 V off, where 0.25 was allowed and predicting no change gives 0.44. That supports a large change's direction, and not its size. The other quantities are unchecked. No measured shift was compared for Lu. No measured shift was compared for Pm.", "limits": "There is no silicon channel, gate metal or fixed charge, and the layer was put at the interface by hand. The potentials have no explicit long-range electrostatics. PET-MAD's energies favour large dipoles more than r²SCAN's do, so it probably exaggerates differences between layers. The slab's free faces can set its gap. The melt's height is fixed by an assumed volume for each oxide, which the added thickness mostly repeats.", "note": "This is one small glass. Its step scatters from glass to glass by 0.6 to 1.2 V, depending on the layer, so only the mean of many is a prediction. A state's shares are as our DFT code divides it among the atoms, and another division would give other shares.", "caution": "Some of these results are doubtful; see the notes after them.", "zero_of_the_shifts": "The blank only adds HfO₂ to HfO₂, which should shift nothing, yet its vacuum step lies 0.26 ± 0.05 V from that of the stack with no layer, for an unknown cause. So the zero of these shifts is unsure by about that much, and those from the blank were mostly more negative than the measured ones.", "threshold_shift_of_all_cells_V": {"mean": -0.48, "standard_error": 0.073, "cells": 127, "mean_from_the_stack_with_no_layer": -0.215}, "r2SCAN": {"vacuum_step_hafnia_less_silica_eV": -1.256, "slab_gap_eV": 4.266, "highest_filled_state_shares": {"O": 0.95, "Si": 0.01, "Hf": 0.01, "Lu": 0.0, "Pm": 0.03}, "lowest_empty_state_shares": {"O": 0.53, "Si": 0.02, "Hf": 0.39, "Lu": 0.05, "Pm": 0.02}, "threshold_shift_V": -0.114, "largest_force_left_eV_per_angstrom": 0.098, "dopants": {"Lu": {"effective_coordination_number": 5.47, "oxygen_bond_angstrom": 2.23, "share_of_its_oxygens_on_Si": 0.5, "share_of_its_oxygens_on_Hf": 0.68}, "Pm": {"effective_coordination_number": 5.42, "oxygen_bond_angstrom": 2.389, "share_of_its_oxygens_on_Si": 0.59, "share_of_its_oxygens_on_Hf": 0.47}}, "Si_O_Si_bridges": 39, "oxygens_on_one_Si": 18, "O_O_bonds": 0}, "structure_from_the_learned_potentials": {"cell_angstrom": [10.5, 10.5, 29.0], "elements": "O O Si O O O O Si Si O O Si O O O Si O O Si Si Si O O Si O O O Si O O Si Si O O O O O Si Si O O O Si Si O O Si O O Si O O O O O O O O O Si O Si Si O O O O Si Si O O Si Hf O O O Hf Hf O O O Hf O Hf O Hf Hf O O Hf Hf O O O O Hf O O O O Hf Hf O Hf Hf O O O O O O O O O Hf Hf Hf Hf O O O O O Hf O O Hf O O O O Hf O O O Hf Hf O O O Hf O O O O Lu Pm O O O O Lu Pm O Lu O O O O Pm O O Pm Lu", "tags": "10001011101011000110110111110011001110110101000100010101111001010000100011221212111121222222212221121212211211221112122212211111111212221122122111111111111111111111", "positions_angstrom": [[0.077, 3.458, 10.438], [0.514, 7.755, 7.92], [7.578, 5.099, 5.959], [5.448, 2.96, 7.313], [0.574, 1.171, 11.92], [6.96, 9.418, 5.742], [10.242, 3.212, 15.008], [9.949, 4.908, 10.913], [2.722, 0.502, 9.356], [1.35, 4.02, 5.374], [0.07, 5.722, 15.085], [0.034, 3.964, 6.359], [1.418, 1.408, 9.548], [0.019, 8.723, 16.923], [3.249, 5.728, 5.605], [6.077, 6.374, 8.212], [7.47, 6.648, 5.385], [7.54, 7.779, 11.961], [1.071, 2.275, 10.885], [3.808, 7.034, 6.369], [3.76, 4.082, 11.153], [8.624, 4.573, 11.734], [5.039, 7.69, 5.54], [6.825, 8.206, 10.552], [3.268, 5.604, 11.568], [7.817, 9.266, 9.78], [7.665, 1.393, 10.364], [1.47, 0.012, 15.294], [6.71, 7.757, 7.646], [0.316, 5.029, 7.55], [7.921, 0.334, 9.203], [9.817, 1.962, 16.065], [4.504, 6.445, 7.743], [2.979, 3.756, 7.446], [5.393, 1.021, 12.176], [3.878, 9.657, 13.157], [9.819, 5.945, 9.631], [4.164, 3.02, 8.27], [7.309, 7.529, 13.551], [1.317, 4.193, 16.807], [4.05, 3.232, 5.122], [1.873, 6.226, 9.527], [5.555, 2.891, 5.706], [0.996, 4.349, 15.233], [9.461, 0.794, 8.553], [3.743, 1.508, 8.678], [9.966, 0.881, 7.023], [3.263, 10.492, 10.844], [0.534, 10.145, 6.711], [2.902, 4.169, 5.854], [2.411, 9.718, 8.45], [6.353, 6.776, 9.808], [6.595, 4.036, 5.194], [4.913, 3.846, 12.279], [0.008, 2.388, 6.746], [5.465, 9.031, 10.965], [0.626, 9.37, 14.428], [1.825, 7.93, 11.71], [2.063, 0.898, 14.122], [0.559, 6.25, 8.561], [9.084, 4.483, 5.793], [4.649, 10.162, 11.78], [1.488, 8.949, 7.364], [4.401, 3.872, 9.659], [8.576, 0.774, 6.213], [6.12, 1.372, 5.531], [6.996, 5.216, 7.494], [7.029, 0.372, 6.468], [1.877, 6.436, 11.172], [2.605, 8.134, 6.478], [6.599, 0.377, 8.092], [6.583, 7.89, 6.021], [4.65, 9.185, 15.123], [4.924, 0.661, 15.356], [6.445, 5.505, 23.87], [1.526, 0.257, 22.064], [4.465, 3.88, 19.794], [2.637, 9.004, 22.346], [5.74, 0.506, 18.54], [9.302, 3.756, 21.866], [8.007, 5.51, 20.068], [4.016, 7.285, 19.633], [0.777, 1.142, 16.318], [1.652, 5.208, 18.564], [4.002, 2.007, 23.834], [1.475, 9.274, 18.446], [0.05, 0.254, 23.451], [4.056, 0.258, 21.87], [9.251, 2.007, 23.825], [2.64, 2.007, 22.355], [7.886, 5.504, 22.342], [9.249, 5.51, 23.821], [6.446, 9.0, 23.871], [8.344, 1.908, 20.187], [1.193, 2.005, 23.878], [5.301, 0.251, 23.455], [4.053, 3.754, 21.871], [0.024, 8.793, 19.756], [0.832, 3.515, 19.392], [6.772, 3.752, 22.063], [6.69, 5.744, 18.409], [5.3, 7.252, 23.448], [3.358, 2.043, 20.132], [5.3, 3.753, 23.456], [7.888, 2.004, 22.348], [10.308, 5.87, 18.875], [6.55, 9.2, 16.324], [1.523, 3.755, 22.065], [2.762, 8.999, 20.154], [5.26, 8.886, 19.949], [9.3, 7.254, 21.859], [6.773, 0.253, 22.061], [5.339, 7.272, 17.993], [3.424, 7.372, 15.135], [8.467, 4.769, 14.991], [0.048, 3.755, 23.454], [9.253, 0.171, 19.722], [2.636, 5.507, 22.348], [1.192, 5.507, 23.872], [9.304, 0.259, 21.863], [7.262, 5.919, 13.894], [4.051, 7.252, 21.864], [6.445, 2.001, 23.874], [6.595, 9.09, 18.409], [5.319, 5.722, 19.972], [2.947, 0.205, 18.239], [4.205, 0.164, 19.757], [0.52, 0.62, 18.964], [2.307, 7.255, 18.139], [7.602, 3.128, 14.485], [5.797, 7.967, 13.964], [0.048, 7.254, 23.446], [7.962, 9.036, 20.221], [1.519, 7.255, 22.054], [4.003, 9.003, 23.821], [7.886, 9.004, 22.34], [8.697, 9.386, 16.092], [2.513, 9.546, 16.09], [6.77, 7.254, 22.053], [1.194, 9.002, 23.871], [9.222, 7.289, 19.726], [9.252, 9.005, 23.816], [4.001, 5.507, 23.826], [2.828, 5.535, 20.219], [8.897, 0.769, 15.44], [1.941, 2.139, 18.247], [4.536, 5.585, 14.208], [4.956, 3.639, 15.368], [2.537, 2.995, 11.38], [2.313, 4.278, 14.342], [7.94, 7.421, 18.167], [9.261, 3.697, 19.468], [3.928, 2.172, 13.877], [8.442, 8.209, 14.483], [1.624, 9.905, 12.47], [9.17, 2.626, 17.37], [3.327, 3.908, 18.228], [0.633, 5.595, 11.821], [8.347, 10.189, 17.964], [7.24, 2.756, 12.027], [6.12, 3.69, 18.632], [7.558, 4.968, 16.698], [6.361, 2.302, 16.618], [1.338, 7.595, 15.566]]}, "structure_after_r2SCAN": {"cell_angstrom": [10.5, 10.5, 29.0], "elements": "O O Si O O O O Si Si O O Si O O O Si O O Si Si Si O O Si O O O Si O O Si Si O O O O O Si Si O O O Si Si O O Si O O Si O O O O O O O O O Si O Si Si O O O O Si Si O O Si Hf O O O Hf Hf O O O Hf O Hf O Hf Hf O O Hf Hf O O O O Hf O O O O Hf Hf O Hf Hf O O O O O O O O O Hf Hf Hf Hf O O O O O Hf O O Hf O O O O Hf O O O Hf Hf O O O Hf O O O O Lu Pm O O O O Lu Pm O Lu O O O O Pm O O Pm Lu", "tags": "10001011101011000110110111110011001110110101000100010101111001010000100011221212111121222222212221121212211211221112122212211111111212221122122111111111111111111111", "positions_angstrom": [[0.048, 3.497, 10.296], [0.514, 7.755, 7.92], [7.578, 5.099, 5.959], [5.448, 2.96, 7.313], [0.499, 1.176, 11.74], [6.96, 9.418, 5.742], [10.117, 2.942, 14.6], [9.95, 4.894, 10.917], [2.681, 0.534, 9.298], [1.35, 4.02, 5.374], [-0.027, 5.442, 14.763], [0.034, 3.964, 6.359], [1.376, 1.443, 9.392], [-0.132, 8.49, 16.545], [3.249, 5.728, 5.605], [6.077, 6.374, 8.212], [7.47, 6.648, 5.385], [7.501, 7.731, 11.863], [1.008, 2.291, 10.737], [3.808, 7.034, 6.369], [3.711, 4.04, 11.094], [8.696, 4.496, 11.837], [5.039, 7.69, 5.54], [6.817, 8.212, 10.47], [3.282, 5.572, 11.532], [7.858, 9.246, 9.731], [7.664, 1.37, 10.361], [1.355, -0.155, 15.001], [6.71, 7.757, 7.646], [0.316, 5.029, 7.55], [7.928, 0.33, 9.196], [9.621, 1.712, 15.643], [4.504, 6.445, 7.743], [2.979, 3.756, 7.446], [5.316, 1.033, 12.084], [3.843, 9.555, 12.965], [9.823, 5.97, 9.655], [4.164, 3.02, 8.27], [7.133, 7.258, 13.367], [1.102, 3.815, 16.474], [4.05, 3.232, 5.122], [1.899, 6.16, 9.472], [5.555, 2.891, 5.706], [0.878, 4.055, 14.894], [9.461, 0.794, 8.553], [3.743, 1.508, 8.678], [9.966, 0.881, 7.023], [3.216, 10.524, 10.768], [0.534, 10.145, 6.711], [2.902, 4.169, 5.854], [2.411, 9.718, 8.45], [6.329, 6.754, 9.791], [6.595, 4.036, 5.194], [4.839, 3.752, 12.225], [0.008, 2.388, 6.746], [5.47, 9.084, 10.811], [0.506, 9.257, 14.084], [1.817, 7.897, 11.574], [2.023, 0.781, 13.909], [0.559, 6.25, 8.561], [9.084, 4.483, 5.793], [4.616, 10.16, 11.655], [1.488, 8.949, 7.364], [4.436, 3.882, 9.636], [8.576, 0.774, 6.213], [6.12, 1.372, 5.531], [6.996, 5.216, 7.494], [7.029, 0.372, 6.468], [1.896, 6.392, 11.108], [2.605, 8.134, 6.478], [6.599, 0.377, 8.092], [6.583, 7.89, 6.021], [4.499, 9.029, 14.881], [4.814, 0.531, 15.148], [6.221, 5.247, 23.457], [1.302, -0.001, 21.651], [4.282, 3.625, 19.38], [2.413, 8.746, 21.933], [5.562, 0.286, 18.178], [9.079, 3.497, 21.453], [7.787, 5.274, 19.65], [3.802, 7.026, 19.205], [0.577, 0.917, 16.006], [1.437, 4.965, 18.164], [3.779, 1.749, 23.422], [1.274, 9.027, 18.081], [-0.173, -0.004, 23.038], [3.832, -0.0, 21.457], [9.028, 1.749, 23.413], [2.416, 1.749, 21.942], [7.663, 5.246, 21.929], [9.026, 5.252, 23.409], [6.223, 8.742, 23.458], [8.13, 1.66, 19.776], [0.97, 1.747, 23.465], [5.078, -0.007, 23.042], [3.83, 3.496, 21.458], [-0.194, 8.545, 19.366], [0.592, 3.29, 19.019], [6.549, 3.494, 21.65], [6.493, 5.511, 17.972], [5.076, 6.994, 23.036], [3.148, 1.802, 19.737], [5.077, 3.495, 23.043], [7.665, 1.746, 21.935], [10.097, 5.639, 18.452], [6.376, 8.998, 15.973], [1.3, 3.497, 21.652], [2.55, 8.744, 19.759], [5.034, 8.631, 19.533], [9.077, 6.996, 21.446], [6.549, -0.005, 21.648], [5.133, 7.03, 17.56], [3.256, 7.164, 14.806], [8.366, 4.579, 14.583], [-0.176, 3.497, 23.041], [9.059, -0.07, 19.34], [2.413, 5.248, 21.936], [0.969, 5.249, 23.459], [9.081, 0.0, 21.45], [6.951, 5.629, 13.575], [3.827, 6.994, 21.452], [6.222, 1.743, 23.462], [6.398, 8.867, 18.043], [5.107, 5.473, 19.534], [2.735, -0.028, 17.863], [4.0, -0.074, 19.351], [0.317, 0.378, 18.6], [2.118, 6.998, 17.746], [7.505, 2.892, 14.16], [5.637, 7.735, 13.751], [-0.176, 6.996, 23.033], [7.744, 8.79, 19.817], [1.296, 6.997, 21.641], [3.78, 8.745, 23.408], [7.663, 8.746, 21.928], [8.545, 9.137, 15.775], [2.382, 9.332, 15.748], [6.547, 6.996, 21.64], [0.971, 8.744, 23.458], [9.012, 7.037, 19.317], [9.028, 8.747, 23.403], [3.778, 5.249, 23.413], [2.608, 5.282, 19.814], [8.743, 0.486, 15.028], [1.712, 1.91, 17.886], [4.467, 5.428, 14.025], [4.896, 3.499, 15.166], [2.484, 2.974, 11.235], [2.253, 4.014, 14.085], [7.741, 7.2, 17.761], [9.022, 3.461, 19.038], [3.862, 2.064, 13.752], [8.327, 7.717, 14.359], [1.533, 9.889, 12.226], [8.901, 2.36, 16.925], [3.129, 3.679, 17.842], [0.673, 5.552, 11.794], [8.164, 9.963, 17.587], [7.054, 2.785, 11.894], [5.95, 3.446, 18.209], [7.499, 4.772, 16.32], [6.292, 2.1, 16.289], [1.186, 7.392, 15.126]]}, "notes_on_the_results": {"known_limit": "Where our DFT code holds a lanthanide's 4f shell in the core, it uses pslibrary's PAW files with an added f projector. That projector was set by agreement with VASP, so a repeat in VASP isn't wholly independent. "}, "run_times": ["melt and quench of 2 cells with the learned potential PET-MAD, 64 runs (164 atoms): 2,799 to 5,466 s each on 4 vCPUs (AMD EPYC, Intel Xeon).", "r²SCAN relaxation in our DFT code, 128 runs (164 atoms): 192 to 1,588 s each on 16 vCPUs (AMD EPYC, Intel Xeon).", "HSE06 single point in our DFT code, 4 runs (164 atoms): 889 to 1,066 s each on 16 vCPUs (Intel Xeon)."]}